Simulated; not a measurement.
{"formula": "Ti5RuIr4", "space_group": "P4/mmm", "property": "plasma frequency and Fermi velocity", "method": {"name": "r²SCAN", "program": "The DFT code and BoltzTraP2 26.3.1", "known_error": "In our tests on 28 metals, its plasma frequencies missed the measured ones by 13% in the median and were mostly too high, most of all in the magnets Fe and FeSn, at 1.7 and 2.6 times the measured."}, "notes": ["BoltzTraP2 interpolated the bands from 891 irreducible k-points. The sums over the Fermi surface are at 300 K, without spin–orbit coupling. The plasma frequency is Drude's, unscreened. All electrons are taken to have one mean free path λ, which isn't calculated. Correlations that make electrons heavier are left out."], "structure": {"cell": {"a": 3.162, "c": 14.829}, "sites": [["Ti", "1a", 0, 0, 0], ["Ti", "2g", 0, 0, 0.1993], ["Ti", "2g", 0, 0, 0.4002], ["Ru", "1d", 0.5, 0.5, 0.5], ["Ir", "2h", 0.5, 0.5, 0.0994], ["Ir", "2h", 0.5, 0.5, 0.2986]], "relaxed_in": "r²SCAN", "starting_structure": "a calculated one from the Alexandria database"}, "values": {"plasma_frequency_eV": 5.25, "rms_fermi_velocity_1e5_m_per_s": 4.15, "resistivity_times_mean_free_path_1e-16_ohm_m2": 7.81, "lowest_plasma_frequency_eV": 3.63, "highest_plasma_frequency_eV": 5.9, "resistivity_times_mean_free_path_along_best_axis_1e-16_ohm_m2": 6.23, "resistivity_times_mean_free_path_along_worst_axis_1e-16_ohm_m2": 15.9}, "ground_state": {"method": "r²SCAN", "program": "dft", "energy_above_hull_meV_per_atom": 76, "magnetic_order": "none"}, "notes_on_the_results": {"notes": ["The plasma frequency is 5.90 eV in the ab plane and 3.63 along c, with a root mean square of 5.25. On their own k-mesh, these sums have 0.91 states per eV and atom at the Fermi level.", "The resistivity times λ is 6.23 × 10⁻¹⁶ Ω m² in the ab plane and 15.9 along c, with a harmonic mean of 7.81."]}, "run_times": {"this_property": ["r²SCAN single point with band energies (10 atoms, 324 k-points, bands at 63 k-points): 16 s on 4 vCPUs (AMD EPYC).", "r²SCAN single point with band energies, 6 runs (10 atoms, 324 k-points): from 10 s (bands at 144 k-points) to 18 s (bands at 891 k-points) on 16 vCPUs (AMD EPYC), summing to 84 s.", "BoltzTraP2, band interpolation and Boltzmann transport, 4 runs (10 atoms): from 4 s (10 bands, 63 irreducible k-points) to 10 s (11 bands, 891 irreducible k-points) on 4 vCPUs (Intel Xeon), summing to 23 s.", "Together these used 25 vCPU-minutes."]}}